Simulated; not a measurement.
{"formula": "Ac2NpN2Te2", "space_group": "C2/m", "property": "Bader charges", "method": {"name": "r²SCAN+rVV10, with Bader's analysis of the density", "program": "our DFT code", "known_error": "In our tests on over 100 crystals, our DFT code's and VASP's mean charges of an element differed by 0.01 e in the median, and by about 0.3 e at most, in perchlorates, where our DFT code's match a calculation with all the electrons."}, "notes": ["A Bader charge is not an oxidation state: in a salt it's usually smaller, and in an alloy it also counts how the atoms share the space.", "Our own script averages the atoms' charges, and gives any maximum of the density on a bond between two like atoms of a non-metal or metalloid to those atoms.", "The values leave out spin–orbit coupling.", "The remaining notes are on the crystal's structure and ground state.", "A partly filled 5f shell has several states in r²SCAN, and a calculation can end in one that is up to 0.1 eV per atom above the lowest, with another gap and another ranking of the magnetic orders.", "The ground state's moments on neptunium are the spins alone, without the orbital moments that spin–orbit coupling brings. The real moments on neptunium, and their order, may be quite different, or they may vanish.", "r²SCAN puts the filled 5f levels of neptunium too high and the empty ones too low, so the real gap may be much wider than r²SCAN's.", "The ground state's two gaps alone don't show whether spin–orbit coupling has inverted the bands.", "With spin–orbit coupling a gap in r²SCAN+rVV10 is usually too narrow, unless the bands are inverted, so it needn't be nearer the real one than the gap without.", "r²SCAN+rVV10 can choose the wrong magnetic order, or give one to a crystal that really has none."], "structure": {"cell": {"a": 12.685, "b": 4.269, "c": 8.024, "beta": 121.89}, "sites": [["Ac", "4i", 0.1949, 0, 0.759], ["Np", "2a", 0, 0, 0], ["N", "4i", 0.1819, 0, 0.0692], ["Te", "4i", 0.4347, 0, 0.667]], "relaxed_in": "r²SCAN+rVV10", "starting_structure": "a calculated one from the Alexandria database"}, "values": {"mean_charges_e": {"Ac": 2.01, "Np": 1.83, "N": -1.66, "Te": -1.25}, "mean_basin_volumes_Å3": {"Ac": 24.8, "Np": 20.0, "N": 16.2, "Te": 41.2}}, "ground_state": {"method": "r²SCAN+rVV10", "program": "our DFT code", "energy_above_hull_meV_per_atom": 0, "magnetic_order": "antiferromagnetic"}, "run_times": {"this_property": ["Our DFT code, r²SCAN+rVV10 single point with Bader charges (14 atoms, 288 k-points, spin-polarised): 3.4 min on 16 vCPUs (Intel Xeon)."]}}